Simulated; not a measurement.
{"formula": "EuCr(PO4)2", "space_group": "C2/c", "property": "electric field gradients and quadrupole couplings", "method": {"name": "r²SCAN+U (U = 1 eV on Cr)", "program": "dft", "known_error": "These runs use the DFT code's usual PAW data, as the ground state did."}, "notes": ["The gradients are for atoms at rest. Vzz is the tensor's principal value of largest size. A coupling is the size of eQVzz/h, for the isotope's tabulated quadrupole moment Q (Stone, IAEA, INDC(NDS)-0833, 2021). A site's number counts its element's sites in the structure's order.", "Spin–orbit coupling is left out, which can move the gradients at and beside Eu. In our tests it moved some heavy elements' by next to nothing, and Bi's in Bi₂Se₃ by over half.", "The gradients are those of the magnetic state, whose order, uneven filling of the orbitals or slight distortion can give a site a gradient or an asymmetry that the structure's symmetry forbids. Where it makes a site's atoms differ, the largest is given. An NQR line leaves out the hyperfine field of that order, which would split it.", "The remaining notes are on the crystal's structure and ground state.", "r²SCAN can make the volume of a compound of divalent Eu 5% too small. It also binds trivalent Eu too weakly, by about 0.6 eV for each Eu atom beyond its usual error, in our test against measurement.", "r²SCAN+U can choose the wrong magnetic order, or give one to a crystal that really has none."], "caution": "Some of these results are doubtful; see the notes after them.", "structure": {"cell": {"a": 15.719, "b": 5.165, "c": 7.923, "beta": 116.97}, "sites": [["Eu", "4e", 0, 0.6665, 0.25], ["Cr", "4c", 0.25, 0.25, 0], ["P", "8f", 0.1405, 0.2315, 0.2571], ["O", "8f", 0.0419, 0.2826, 0.0922], ["O", "8f", 0.136, 0.0312, 0.8487], ["O", "8f", 0.1567, 0.4568, 0.3994], ["O", "8f", 0.2228, 0.223, 0.2085]], "relaxed_in": "r²SCAN+U (U = 1 eV on Cr)", "starting_structure": "a guess, made by putting other elements into another crystal's structure, and relaxing or resizing it with learned potentials"}, "values": {"sites": {"Eu": {"Vzz_1e21_V_per_m2": null}, "Cr": {"Vzz_1e21_V_per_m2": -5.15, "asymmetry": 0.6, "isotope": "53Cr", "quadrupole_coupling_size_MHz": 18.7, "highest_NQR_line_MHz": 9.89}, "P": {"Vzz_1e21_V_per_m2": -1.69, "asymmetry": 0.4}, "O1": {"Vzz_1e21_V_per_m2": 7.22, "asymmetry": 0.41, "Vzz_axis": "towards a neighbouring P", "isotope": "17O", "quadrupole_coupling_size_MHz": 4.47, "highest_NQR_line_MHz": 1.3}, "O2": {"Vzz_1e21_V_per_m2": 8.61, "asymmetry": 0.65, "Vzz_axis": "towards a neighbouring P", "isotope": "17O", "quadrupole_coupling_size_MHz": 5.33, "highest_NQR_line_MHz": 1.49}, "O3": {"Vzz_1e21_V_per_m2": 9.03, "asymmetry": 0.47, "Vzz_axis": "at 12° to its shortest bond (to P)", "isotope": "17O", "quadrupole_coupling_size_MHz": 5.59, "highest_NQR_line_MHz": 1.61}, "O4": {"Vzz_1e21_V_per_m2": 9.47, "asymmetry": 0.19, "Vzz_axis": "towards a neighbouring P", "isotope": "17O", "quadrupole_coupling_size_MHz": 5.86, "highest_NQR_line_MHz": 1.75}}}, "ground_state": {"method": "r²SCAN+U", "program": "dft", "energy_above_hull_meV_per_atom": 2, "magnetic_order": "ferromagnetic", "kind_of_order_is_decided_in_this_method": false}, "notes_on_the_results": {"notes": ["In 10²¹ V/m², Vzz comes out as −9.69 (asymmetry 0.72) at Eu. That isn't given as a value, since the f shell isn't half full, and this calculation can't be relied on for which of its orbitals are filled.", "At Cr and P, a coarser mesh of k-points may change the gradient by up to a quarter, or by 0.04 × 10²¹ V/m² where it is small.", "The remaining notes are on the crystal's structure and ground state.", "Its Eu has a moment of about 6 μB, which marks it as trivalent, or nearly so. The real trivalent ion has no moment in its ground state, since its orbital moment, which is left out here, cancels its spin. r²SCAN+U also puts its one empty majority-spin 4f level at or just above the Fermi level, which closes any real gap or makes it far too narrow.", "The magnetic order is undecided, since the lowest states are too close to rank with confidence.", "The electrons with a U may settle in several states, and this is the lowest that a search found in this cell.", "The ground state's Fermi level lies about 0.3 eV below a gap of about 2.7 eV, with 2 holes between them for every 24 atoms. r²SCAN puts europium's filled 4f states too high, which often closes a gap, and then makes its magnetic order unreliable. In that functional the crystal's electrons nearly fill whole bands, so the real one may well be a semiconductor."]}, "run_times": {"this_property": ["r²SCAN+U single point with electric field gradients (24 atoms, 784 k-points, spin-polarised): 3.8 min on 16 vCPUs (Intel Xeon).", "r²SCAN+U single point with electric field gradients on a coarser k-mesh as a check (24 atoms, 320 k-points, spin-polarised): 2.6 min on 16 vCPUs (Intel Xeon).", "Together these used 1.7 vCPU-hours."]}}